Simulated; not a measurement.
{"formula": "BaSe", "space_group": "Fm-3m", "property": "a first look at the phonon spectrum and its stability", "method": {"name": "harmonic phonons in a learned potential, starting from the crystal as relaxed in r²SCAN+rVV10", "program": "the learned potential PET-OMAD", "settings": {"potential": "PET-OMAD"}, "run_in": "PET-OMAD", "by_quantity": ["standard entropy: PET-OMAD, harmonic, on a structure that the potential relaxed and DFT didn't, at 298 K", "heat capacity: PET-OMAD, harmonic, at constant volume, on a structure that the potential relaxed and DFT didn't, at 298 K", "highest phonon at Γ without LO–TO splitting: PET-OMAD, harmonic, on a structure that the potential relaxed and DFT didn't"], "in_general": "The potential, and not DFT, relaxes the crystal. Force constants come from moving each atom in a supercell. A potential has no electric fields or spins, so the LO–TO splitting is missing. In PET-MAD, 14 of 217 non-magnetic crystals known at room temperature have imaginary modes, and nine in ten of the stable ones' entropies lie within 8% of measured ones (CRC Handbook; Robie and Hemingway, 1995). The potential gives the forces, and no DFT is run. Our own scripts relax the crystal, and find the force constants and frequencies at the calculated wavevectors. phonopy interpolates, and the scripts sum over its modes."}, "notes": ["Dispersion: every mode's frequency in cm⁻¹ along three lines from Γ, in the reciprocal axes of the conventional cell, up to the wave that doubles the primitive cell. A point with * is interpolated."], "values": {"has_no_imaginary_phonon_by_a_learned_potential": true, "lowest_optical_phonon_at_Γ_(negative_if_imaginary)_by_a_learned_potential_in_cm⁻¹": 106, "highest_phonon_at_Γ_without_the_LO_shift_by_a_learned_potential_in_cm⁻¹": 106, "lowest_phonon_among_the_waves_that_double_the_cell_(negative_if_imaginary)_by_a_learned_potential_in_cm⁻¹": 49, "most_imaginary_phonon_(negative_or_0_if_there_is_none)_by_a_learned_potential_in_cm⁻¹": 0, "top_of_the_phonon_spectrum_by_a_learned_potential_in_cm⁻¹": 163, "mean_phonon_frequency_by_a_learned_potential_in_cm⁻¹": 92, "ratio_of_the_lowest_phonon_gap's_upper_edge_to_its_lower_(1_if_there_is_no_gap)_by_a_learned_potential": 1, "zero-point_energy_by_a_learned_potential_in_meV_per_atom": 17.1, "vibrational_entropy_at_298_K_by_a_learned_potential_in_J/(K·mol_of_atoms)": 46.8, "harmonic_heat_capacity_at_298_K_by_a_learned_potential_in_J/(K·mol_of_atoms)": 24.5}, "structure": {"cell": {"a": 6.608}, "sites": [["Ba", "4a", 0, 0, 0], ["Se", "4b", 0.5, 0.5, 0.5]], "relaxed_in": "r²SCAN+rVV10", "starting_structure": "a measured one from the Crystallography Open Database"}, "notes_on_the_results": {"notes": ["Harmonic phonons in the learned potential PET-OMAD, which learned PBEsol, from moving each atom in a supercell at least 22 Å across. The potential itself relaxed the crystal, to 35.30 Å³ per atom, and every value here is for that structure, which DFT didn't relax. The potential has no electric fields, so a polar insulator's LO–TO splitting is missing, and the top of its spectrum may be too low.", "Stability: no mode is imaginary at the wavevectors that were calculated, and the interpolation finds none between them, though it can miss a weak instability to a uniform strain.", "At Γ the optical modes are at 106 (×3) cm⁻¹. The whole spectrum's top is 163 cm⁻¹.", "On the zone's boundary, where a wave doubles the cell, the lowest mode at each point is 49 cm⁻¹ at X and 71 cm⁻¹ at L. The softest has 63% of its kinetic energy on Ba and 37% on Se, and moves the atoms mostly across the wavevector.", "The spectrum has no gap wider than 6 cm⁻¹.", "The mean frequency is 92 cm⁻¹. By element it is 81 for Ba and 103 for Se. At 298 K the root-mean-square displacement along one axis is 0.109 Å for Ba and 0.113 Å for Se.", "The zero-point energy is 17.1 meV per atom, and the vibrational free energy, with it, is −66 meV per atom at 298 K, −243 at 600 K and −537 at 1000 K. At 298 K the entropy is 46.8 and the heat capacity at constant volume 24.5 J/(K·mol of atoms), which is 98% of 3R. These leave out anharmonicity, thermal expansion and any part of the electrons or spins.", "Along (ζ, 0, 0), ζ = 0: 0 (×3), 106 (×3); ζ = 1/4*: 24 (×2), 49, 109 (×2), 142; ζ = 1/2: 36 (×2), 87, 109 (×2), 138; ζ = 3/4*: 46 (×2), 96, 108 (×2), 114; ζ = 1: 49 (×2), 82, 109 (×2), 112.", "Along (ζ, ζ, 0), ζ = 0: as above; ζ = 1/4: 29, 45, 60, 106, 108, 160; ζ = 1/2: 55, 71, 100, 102, 111, 132; ζ = 3/4: 63, 75, 81, 105, 112, 117; ζ = 1: 49 (×2), 82, 109 (×2), 112.", "Along (ζ, ζ, ζ), ζ = 0: as above; ζ = 1/8*: 27 (×2), 36, 107 (×2), 141; ζ = 1/4*: 49 (×2), 67, 107 (×2), 162; ζ = 3/8*: 65 (×2), 100, 104 (×2), 143; ζ = 1/2: 71 (×2), 102 (×2), 119, 129."]}, "run_times": {"this_calculation": ["The learned potential PET-OMAD, relaxation, and finite-displacement phonons in a supercell (256 atoms, 12 displacements): 17 s on 4 vCPUs (AMD EPYC).", "phonopy, phonon spectrum and thermal properties from given force constants (2 atoms): 1 s on 4 vCPUs (AMD EPYC).", "phonopy, phonon dispersion from given force constants (2 atoms): 1 s on 4 vCPUs (AMD EPYC).", "Together these used 76 vCPU-seconds."]}}